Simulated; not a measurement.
{"formula": "Nb5Se3Sb", "space_group": "I4/m", "property": "random alloy", "of": {"alloy": "Nb5(Se1-xSbx)4", "x": 0.25}, "method": {"name": "r²SCAN on a special quasirandom cell of 63 atoms, at 0 K and without the entropy of mixing", "program": "The DFT code, and icet 4.0 for the arrangement", "known_error": "We have no test on such alloys, and in our tests on eight alloys of two metals, the mixing energy missed the measured or fitted one by 17 meV per atom on average, and by 48 in Cu–Au."}, "notes": ["Neither end member was found to have moments, and the cell was calculated without spin.", "The distances are means over each shared site's 6 nearest atoms."], "structure": {"cell": {"a": 10.032, "c": 3.513}, "sites": [["Nb", "2a", 0, 0, 0], ["Nb", "8h", 0.3069, 0.3723, 0], [{"Se": 0.75, "Sb": 0.25}, "8h", 0.0572, 0.2821, 0]], "relaxed_in": "r²SCAN", "starting_structure": "one between the relaxed Nb5Se4 and Nb5Sb4, both begun in the structure of Nb5Se4, which is a calculated one from the Materials Project"}, "values": {"mixing_energy_meV_per_atom": 7.1, "interaction_parameter_eV_per_shared_site": 0.085, "formation_energy_eV_per_atom": -0.684, "density_g_per_cm3": 7.73, "volume_Å3_per_atom": 19.64, "volume_above_vegards_law_percent": 0.4, "mean_nearest_neighbour_distances_Å": {"Nb–Se": 2.7, "Nb–Sb": 2.83}}, "ground_state": {"method": "r²SCAN", "program": "dft", "energy_above_hull_meV_per_atom": 67}, "notes_on_the_results": {"notes": ["Among measured and predicted phases the hull is of Nb3Se4 (P6_3/m), Nb3Sb (Pm-3n) and Nb5Sb4 (I4/m), and lies 60 meV per atom below the end members in this structure, from which the mixing energy is taken.", "The mixing energy takes the end members on the cell's own k-points, and would be 6.8 meV per atom with them on their usual meshes. In our tests on small cells of metals, the k-points left errors of up to 4 meV per atom in the mixing energy.", "The structure is the supercell's average, in Nb5Se4's symmetry, and the atoms lie up to 0.19 Å from its sites. A learned potential took the relaxation's first steps, and DFT finished it.", "The formation energy is relative to bcc Nb, trigonal Se and rhombohedral Sb."]}, "run_times": {"this_property": ["r²SCAN single point, 12 runs: from 7 s (9 atoms, 81 k-points, spin-polarised) to 3.0 min (18 atoms, 96 k-points, spin-polarised, light settings) on 4 vCPUs, summing to 6.9 min.", "r²SCAN relaxation (9 atoms, 324 k-points, 6 steps): 16 s on 4 vCPUs (Intel Xeon 6975P-C).", "r²SCAN single point with band energies (9 atoms, 324 k-points, bands at 180 k-points): 20 s on 4 vCPUs (AMD EPYC 9R45).", "The learned potential PET-MAD, first guess at the structure, which DFT may not use (9 atoms): 10 s on 4 vCPUs (Intel Xeon).", "r²SCAN single point, 4 runs (9 atoms): from 9 s (160 k-points, light settings) to 15 s (160 k-points, spin-polarised, light settings) on 4 vCPUs (AMD EPYC), summing to 51 s.", "r²SCAN single point, 4 runs: from 8 s (9 atoms, 648 k-points) to 3.2 min (63 atoms, 80 k-points) on 16 vCPUs (AMD EPYC), summing to 4.1 min.", "r²SCAN relaxation, 2 runs: 8 s (9 atoms, 192 k-points, 5 steps) and 5.0 min (63 atoms, 48 k-points, 6 steps) on 16 vCPUs.", "r²SCAN single point with band energies (9 atoms, 324 k-points, bands at 195 k-points): 12 s on 16 vCPUs (Intel Xeon).", "The learned potential PET-MAD, relaxations of the shaken end members, with the choice of their supercell (63 atoms): 27 s on 4 vCPUs (Intel Xeon).", "icet and the learned potential PET-MAD, search for a special quasirandom structure, and its relaxation to start DFT from (63 atoms): 52 s on 4 vCPUs (Intel Xeon).", "Together these used 3.2 vCPU-hours.", "Its runs, timed or not, include those on its pure end members."]}}